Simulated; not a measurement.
{"formula": "CsMnCl3", "space_group": "R-3m", "property": "lattice thermal conductivity", "of": {"temperature_K": 300}, "method": {"name": "the phonons' Boltzmann equation with three-phonon, four-phonon and isotope scattering but none by spins, and wave-like tunnelling between branches, on forces from r²SCAN+U+rVV10", "program": "The DFT code, phono3py 4.13 and FourPhonon 1.3, with our own scripts for the force constants", "known_error": "In our test of r²SCAN near 300 K on 7 crystals with such strongly damped phonons, it was typically a factor of 1.4 from the measured value, and mostly too low. None of those was a metal or a magnet, or held hydrogen."}, "notes": ["The conductivity is a mean over directions, for the perfect lattice as it is at 0 K, whether or not that survives to this temperature.", "The force constants were fitted to the forces in 44 randomly displaced supercells, with Born charges found by perturbation theory with PBEsol+U, on the crystal as relaxed in that, with a U of 3.9 eV on Mn.", "The forces are those of the antiferromagnetic state that was calculated, at 0 K. Heat that the spins carry is left out, and so is their scattering of phonons. That scattering would lower the lattice's part, above all where the spins are disordered. In our test at 300 K, MnF₂, MnO and MnTe, and NiO and Fe₂O₃ with a U, came out at 0.7 to 1.4 times their measured conductivities, but Cr₂O₃ at 3.4 times.", "The strongest bonds set the cubic forces' share, which says little of a loosely held atom.", "The carriers' medians are weighted by the heat that each mode carries, and that of the free path needn't be the product of the other two. These medians follow whichever modes still carry the heat, so more scattering can raise them.", "Branches are counted from the lowest at each wavevector.", "The phonons' mesh has 441 wavevectors, and a listed mode's share of the heat is that of all its equivalent wavevectors together. The modes nearest Γ also stand for the longer waves that the mesh misses, so their shares, and those of the lowest frequencies, depend on the mesh.", "Tunnelling between branches is in the conductivity, and is left out of the shares of the heat and of the medians.", "An element's sites are numbered in the order in which the structure lists them.", "The heat capacity and the diffusivity too are the vibrations' alone.", "Wavevectors q are in the reciprocal axes of the conventional cell.", "The remaining notes are on the crystal's structure and ground state.", "In our tests on five chlorides and bromides, the gap in r²SCAN with a U was up to 1.5 eV too narrow.", "r²SCAN+U+rVV10 can choose the wrong magnetic order, or give one to a crystal that really has none."], "caution": "Some of these results are doubtful; see the notes after them.", "values": {"conductivity_W_per_m_K": 0.79, "conductivity_by_axis_W_per_m_K": {"a": 0.71, "b": 0.71, "c": 0.96}, "isotopically_pure_conductivity_W_per_m_K": 0.8, "conductivity_in_100_nm_grains_W_per_m_K": 0.71, "conductivity_by_axis_within_one_100_nm_grain_W_per_m_K": {"a": 0.63, "b": 0.63, "c": 0.87}, "frequency_below_which_heat_is_carried_in_100_nm_grains_cm-1": {"50%": 36, "90%": 164}, "percent_of_heat_by_the_lowest_three_branches_in_100_nm_grains": 59, "lattice_thermal_diffusivity_mm2_per_s": 0.55, "isochoric_heat_capacity_MJ_per_m3_K": 1.45, "heat_carriers": {"median_free_path_nm": 9.3, "median_speed_km_per_s": 1.7, "median_lifetime_ps": 5.3, "percent_of_heat_capacity_that_carries_half_the_heat": 1.0}, "frequency_below_which_heat_is_carried_cm-1": {"50%": 31, "90%": 153}, "percent_of_heat_by_frequency_cm-1": {"0 to 20": 21, "20 to 40": 40, "40 to 60": 12, "60 to 80": 5, "80 to 100": 5, "100 to 120": 3, "120 to 140": 2, "140 to 160": 2, "160 to 180": 4, "180 to 200": 3, "over 200": 3}, "percent_of_heat_by_branch": {"1": 19, "2": 22, "3": 24, "4": 1, "5": 2, "6": 3, "7 to 45": 30}, "modes_that_carry_the_most_heat": [{"branch": 3, "at": "q = (1/7, 0, 0)", "equivalent_wavevectors": 6, "frequency_cm-1": 26, "speed_km_per_s": 3.2, "lifetime_ps": 12, "percent_of_heat": 6.5}, {"branch": 3, "at": "q = (0, 0, 1/3)", "equivalent_wavevectors": 2, "frequency_cm-1": 16, "speed_km_per_s": 3.8, "lifetime_ps": 33, "percent_of_heat": 3.8}, {"branch": 3, "at": "q = (0, 1/7, 1/3)", "equivalent_wavevectors": 6, "frequency_cm-1": 28, "speed_km_per_s": 3.1, "lifetime_ps": 9.5, "percent_of_heat": 3.8}, {"branch": 3, "at": "q = (1/7, 0, 1/3)", "equivalent_wavevectors": 6, "frequency_cm-1": 29, "speed_km_per_s": 3.1, "lifetime_ps": 9.2, "percent_of_heat": 3.7}, {"branch": 2, "at": "q = (1/7, 0, 0)", "equivalent_wavevectors": 6, "frequency_cm-1": 15, "speed_km_per_s": 1.9, "lifetime_ps": 16, "percent_of_heat": 3.0}, {"branch": 2, "at": "q = (1/7, 0, 1/3)", "equivalent_wavevectors": 6, "frequency_cm-1": 17, "speed_km_per_s": 2.1, "lifetime_ps": 16, "percent_of_heat": 2.8}, {"branch": 2, "at": "q = (0, 1/7, 1/3)", "equivalent_wavevectors": 6, "frequency_cm-1": 18, "speed_km_per_s": 2.0, "lifetime_ps": 15, "percent_of_heat": 2.6}, {"branch": 1, "at": "q = (1/7, 0, 0)", "equivalent_wavevectors": 6, "frequency_cm-1": 13, "speed_km_per_s": 1.7, "lifetime_ps": 17, "percent_of_heat": 2.5}], "heat_capacity_weighted_anharmonic_linewidth_percent_of_frequency": 6.2, "cubic_forces_at_classical_thermal_displacements_percent_of_harmonic": 27, "four_phonon_percent_of_heat_carrying_phonons_scattering": 14, "tunnelling_percent_of_conductivity": 28}, "structure": {"cell": {"a": 7.239, "c": 27.267}, "sites": [["Cs", "3a", 0, 0, 0], ["Cs", "6c", 0, 0, 0.2196], ["Mn", "3b", 0, 0, 0.5], ["Mn", "6c", 0, 0, 0.3844], ["Cl", "9e", 0.5, 0, 0], ["Cl", "18h", 0.1596, 0.8404, 0.5571]], "relaxed_in": "r²SCAN+U+rVV10 (U = 1.7 eV on Mn)", "starting_structure": "a measured one from the Crystallography Open Database"}, "ground_state": {"method": "r²SCAN+U+rVV10", "program": "dft", "energy_above_hull_meV_per_atom": 0, "magnetic_order": "antiferromagnetic"}, "notes_on_the_results": {"notes": ["The conductivity would be 13% higher without four-phonon scattering, and unchanged in the relaxation-time approximation.", "Our own correction for the longest sound waves, which phono3py's mesh samples poorly, gives 10% of the conductivity.", "The grains' walls are taken to scatter every phonon. The conductivity in grains includes 0.22 W/(m K) of tunnelling, which was calculated again with the walls' scattering added to the modes' widths. The values by axis within one grain include tunnelling.", "Tunnelling isn't calculated again for the mean values without four-phonon scattering and with one isotope of each element, but is held at 0.22 W/(m K).", "By the fitted force constants, the lowest optical mode at Γ is 45 cm⁻¹, moving the atoms mostly perpendicular to c, with 53% of its kinetic energy on Cs (33% on Cs1 and 20% on Cs2) and 41% on Cl (31% on Cl1 and 11% on Cl2); and the lowest mode of the waves that double the cell, at q = (0, 0, 3/2), is 24 cm⁻¹, moving the atoms mostly perpendicular to c, with 43% of its kinetic energy on Cl (31% on Cl1 and 12% on Cl2), 43% on Cs (31% on Cs1 and 12% on Cs2) and 14% on Mn (14% on Mn2). Under 40 cm⁻¹ the fit can be off by tens of cm⁻¹, and can hide a weak instability. A mode can be low because its atoms are heavy, so these shares needn't show which atom is held most loosely.", "At 300 K its phonons are strongly damped. Heat then also shifts their frequencies, which is left out, and can change the value by a third or more.", "A separate calculation of its harmonic spectrum, by frozen waves, found no imaginary mode at its own wavevectors."]}, "run_times": {"this_property": ["Drawing of randomly displaced supercells: 2 s on 4 vCPUs (Intel Xeon).", "r²SCAN+U+rVV10 single point, 48 runs (spin-polarised): from 16 s (90 atoms, 1 k-point) to 80 s (150 atoms, 2 k-points) on 16 vCPUs (AMD EPYC), summing to 31 min.", "PBEsol+U single point (30 atoms, 16 k-points, spin-polarised): 19 s on 4 vCPUs (AMD EPYC).", "PBEsol+U single point (30 atoms, 50 k-points, spin-polarised): 13 s on 16 vCPUs (AMD EPYC).", "PBEsol+U relaxation (30 atoms, 16 k-points, spin-polarised, 5 steps): 13 s on 16 vCPUs (AMD EPYC).", "PBEsol+U single point with band energies, 2 runs (30 atoms, 50 k-points, spin-polarised): 15 s (bands at 4 k-points) and 44 s (bands at 25 k-points) on 16 vCPUs (AMD EPYC).", "PBEsol+U DFPT permittivity and Born charges with their ground state (30 atoms, 16 k-points, further k-points of its own for the field's response, spin-polarised): 50 s on 16 vCPUs (AMD EPYC).", "phono3py and FourPhonon, phonon Boltzmann transport with three-phonon scattering and randomly sampled four-phonon processes, after a fit of force constants to given forces (15 atoms, 441 three-phonon q-points): 3.6 min on 16 vCPUs (Intel Xeon).", "Together these used 9.9 vCPU-hours."]}}